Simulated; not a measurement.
{"series": "on β-Si₃N₄(0001) with 6.0 NH₂ and 6.0 NH per nm²: first HfCl₄ binds at N–H and loses Cl as HCl; then NH₃ replaces the grafted group's Cl with NH₂, releasing HCl (three times); and in this step TiL₄ binds at the grafted group's N–H and loses L as HL", "what_changes": "the ligand L", "about": "These values are gathered from the members' own records, and the series may have further members that aren't given here. A pair of members is compared in the methods that have both. The methods disagree on it if two put it in opposite orders, each by more than any stated margin, and it's otherwise too close to tell if one is within that margin. Signs are counted likewise. A percentage is null where the mean size is within the margin. Agreement between methods doesn't show that they're right.", "quantities": [{"quantity": "the adsorption energy, in eV", "methods_and_checks": ["Plane-wave PAW DFT on slabs in the DFT code, with no zero-point terms. A learned potential proposed the structures, r²SCAN+rVV10 converged them, and any other method is a single point on those. This sort of step missed our check against measurements. Against 4 measured apparent activation energies, of silanes with silica's OH and of water with Al–CH₃, with zero-point terms added, r²SCAN+rVV10 was off by 0.27 eV on average (31% of their mean size), and too low in 2. On the same structures the error was 0.26 eV (30%) in HSE06-D3(BJ), 0.28 eV (33%) in rev-vdW-DF2, 0.48 eV (56%) in RPBE. Of 5 differences over 0.3 eV between those cases, r²SCAN+rVV10 had the right sign in 3, and was off by 0.45 eV (55%) on average. One reference was measured in supercritical CO₂, and one is our slope through two measured rates. No barrier of a metal precursor, or on a nitride, was checked. As a rough test of energies, one molecule's ligand exchanges in r²SCAN+rVV10 released this share of a whole cycle's measured heat, which includes the film's condensation: 72% for Al₂O₃. RPBE has no dispersion term, so can put a state that dispersion binds, as it does a large adsorbed molecule, far too high. The methods' agreement is therefore also counted without it."], "members": [{"member": "Cl", "note": "Its own record lists a doubt. It counts from a metastable form of the surface, which other members may not. Its path starts with one bond already parted, for which no saddle was located. In such a lowest product the bridging N usually keeps both its H atoms, and the graft can gain a further bond to the surface, which the value includes.", "r²SCAN+rVV10": -2.18, "HSE06-D3(BJ)": -2.31, "rev-vdW-DF2": -1.84, "RPBE": -0.63, "ωB97M-V": -2.29}, {"member": "NMe₂", "note": "Its own record lists a doubt. It counts from a metastable form of the surface, which other members may not. In such a lowest product the bridging N usually keeps both its H atoms, and the graft can gain a further bond to the surface, which the value includes.", "r²SCAN+rVV10": -0.83, "HSE06-D3(BJ)": -0.82, "rev-vdW-DF2": -0.57, "RPBE": 1.2, "ωB97M-V": -0.86}], "agreement": {"margin": 0.03, "all methods but RPBE": {"on_each_member's_sign": {"agree": 2, "disagree": 0}, "on_each_pair's_order": {"agree": 1, "disagree": 0}}, "all methods": {"on_each_member's_sign": {"agree": 1, "disagree": 1}, "on_each_pair's_order": {"agree": 1, "disagree": 0}}, "HSE06-D3(BJ) against r²SCAN+rVV10": {"on_each_member's_sign": {"agree": 2, "disagree": 0}, "on_each_pair's_order": {"agree": 1, "disagree": 0}, "mean_difference": -0.06, "mean_absolute_difference_as_percent_of_the_mean_size": 4.7, "mean_absolute_difference_in_changes_between_members_as_percent_of_their_mean_size": 10.4}, "rev-vdW-DF2 against r²SCAN+rVV10": {"on_each_member's_sign": {"agree": 2, "disagree": 0}, "on_each_pair's_order": {"agree": 1, "disagree": 0}, "mean_difference": 0.3, "mean_absolute_difference_as_percent_of_the_mean_size": 19.9, "mean_absolute_difference_in_changes_between_members_as_percent_of_their_mean_size": 5.9}, "ωB97M-V against r²SCAN+rVV10": {"on_each_member's_sign": {"agree": 2, "disagree": 0}, "on_each_pair's_order": {"agree": 1, "disagree": 0}, "mean_difference": -0.07, "mean_absolute_difference_as_percent_of_the_mean_size": 4.7, "mean_absolute_difference_in_changes_between_members_as_percent_of_their_mean_size": 5.9}, "RPBE against r²SCAN+rVV10": {"on_each_member's_sign": {"agree": 1, "disagree": 1}, "on_each_pair's_order": {"agree": 1, "disagree": 0}, "mean_difference": 1.79, "mean_absolute_difference_as_percent_of_the_mean_size": 118.9, "mean_absolute_difference_in_changes_between_members_as_percent_of_their_mean_size": 35.6}}}, {"quantity": "the reaction energy, in eV", "methods_and_checks": ["Plane-wave PAW DFT on slabs in the DFT code, with no zero-point terms. A learned potential proposed the structures, r²SCAN+rVV10 converged them, and any other method is a single point on those. This sort of step missed our check against measurements. Against 4 measured apparent activation energies, of silanes with silica's OH and of water with Al–CH₃, with zero-point terms added, r²SCAN+rVV10 was off by 0.27 eV on average (31% of their mean size), and too low in 2. On the same structures the error was 0.26 eV (30%) in HSE06-D3(BJ), 0.28 eV (33%) in rev-vdW-DF2, 0.48 eV (56%) in RPBE. Of 5 differences over 0.3 eV between those cases, r²SCAN+rVV10 had the right sign in 3, and was off by 0.45 eV (55%) on average. One reference was measured in supercritical CO₂, and one is our slope through two measured rates. No barrier of a metal precursor, or on a nitride, was checked. As a rough test of energies, one molecule's ligand exchanges in r²SCAN+rVV10 released this share of a whole cycle's measured heat, which includes the film's condensation: 72% for Al₂O₃. RPBE has no dispersion term, so can put a state that dispersion binds, as it does a large adsorbed molecule, far too high. The methods' agreement is therefore also counted without it."], "members": [{"member": "Cl", "note": "Its own record lists a doubt. It counts from a metastable form of the surface, which other members may not. In such a lowest product the bridging N usually keeps both its H atoms, and the graft can gain a further bond to the surface, which the value includes.", "r²SCAN+rVV10": -1.33, "HSE06-D3(BJ)": -1.62, "rev-vdW-DF2": -1.1, "RPBE": -0.07, "ωB97M-V": -1.55}, {"member": "NMe₂", "note": "Its own record lists a doubt. It counts from a metastable form of the surface, which other members may not. In such a lowest product the bridging N usually keeps both its H atoms, and the graft can gain a further bond to the surface, which the value includes.", "r²SCAN+rVV10": -1.08, "HSE06-D3(BJ)": -1.12, "rev-vdW-DF2": -0.88, "RPBE": 0.0, "ωB97M-V": -1.18}], "agreement": {"margin": 0.03, "all methods but RPBE": {"on_each_member's_sign": {"agree": 2, "disagree": 0}, "on_each_pair's_order": {"agree": 1, "disagree": 0}}, "all methods": {"on_each_member's_sign": {"agree": 1, "disagree": 0, "too_close_to_tell": 1}, "on_each_pair's_order": {"agree": 1, "disagree": 0}}, "HSE06-D3(BJ) against r²SCAN+rVV10": {"on_each_member's_sign": {"agree": 2, "disagree": 0}, "on_each_pair's_order": {"agree": 1, "disagree": 0}, "mean_difference": -0.165, "mean_absolute_difference_as_percent_of_the_mean_size": 13.7, "mean_absolute_difference_in_changes_between_members_as_percent_of_their_mean_size": 100.0}, "rev-vdW-DF2 against r²SCAN+rVV10": {"on_each_member's_sign": {"agree": 2, "disagree": 0}, "on_each_pair's_order": {"agree": 1, "disagree": 0}, "mean_difference": 0.215, "mean_absolute_difference_as_percent_of_the_mean_size": 17.8, "mean_absolute_difference_in_changes_between_members_as_percent_of_their_mean_size": 12.0}, "ωB97M-V against r²SCAN+rVV10": {"on_each_member's_sign": {"agree": 2, "disagree": 0}, "on_each_pair's_order": {"agree": 1, "disagree": 0}, "mean_difference": -0.16, "mean_absolute_difference_as_percent_of_the_mean_size": 13.3, "mean_absolute_difference_in_changes_between_members_as_percent_of_their_mean_size": 48.0}, "RPBE against r²SCAN+rVV10": {"on_each_member's_sign": {"agree": 1, "disagree": 0, "too_close_to_tell": 1}, "on_each_pair's_order": {"agree": 1, "disagree": 0}, "mean_difference": 1.17, "mean_absolute_difference_as_percent_of_the_mean_size": 97.1, "mean_absolute_difference_in_changes_between_members_as_percent_of_their_mean_size": 72.0}}}]}